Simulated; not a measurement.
{"series": "Core levels after adsorption of the carboxylic acids, RCOOH, on bare TiN(100)", "what_changes": "the group R", "about": "These values are gathered from the members' own records, and the series may have further members that aren't given here. A pair of members is compared in the methods that have both. The methods disagree on it if two put it in opposite orders, each by more than any stated margin, and it's otherwise too close to tell if one is within that margin. Signs are counted likewise. A percentage is null where the mean size is within the margin. Agreement between methods doesn't show that they're right.", "quantities": [{"quantity": "O 1s binding energy from the Fermi level, in eV", "methods_and_checks": ["Plane-wave PAW DFT in VASP 6.6.1, as the difference of total energies with and without a core hole, corrected on a surface for the hole's periodic images. Each functional takes the same structure, which r²SCAN+rVV10 in our DFT code relaxed, mostly from a learned potential's proposal. Each element's binding energies are tied to one measured line, so the functionals' agreement on their size shows little, and it's their changes between members that test them. The runs have a frozen core, and on our test molecules r²SCAN's 2p shifts of Al, Si, P and S were on average 6 to 7% larger than all-electron PySCF's, by up to 0.6 eV, and some metals' were off by as large a share or more. A small shift whose initial- and final-state parts nearly cancel can be off by a larger one. A member with unlike atoms of an element gives the sort that its note names. Unless the quantity names an element, that atom can be of another element from one member to the next, as the one that binds comes first. Outside metals each face has its own zero, its vacuum level, so a change of binding energy between faces includes that of their potentials, and spectra wouldn't show it as it stands. Members can differ in their site and coverage, and their own records have the known errors."], "members": [{"member": "HCOOH", "note": "1s of O in HCOOH, bonded to C, and to Ti of the surface; its sort is unchecked against measurements", "r²SCAN": 531.36, "RPBE": 531.26, "PBEsol": 531.36}, {"member": "AcOH", "note": "1s of O in AcOH, bonded to C, and to Ti of the surface; its sort is unchecked against measurements", "r²SCAN": 532.73, "RPBE": 532.52, "PBEsol": 532.65}, {"member": "EtCOOH", "note": "1s of O in EtCOOH, bonded to C, and to Ti of the surface; its sort is unchecked against measurements", "r²SCAN": 532.75, "RPBE": 532.54, "PBEsol": 532.68}, {"member": "tBuCOOH", "note": "1s of O in tBuCOOH, bonded to C, and to Ti of the surface; its own record has a doubt; its sort is unchecked against measurements. With a hole in every cell the work function is under 2 eV, so the species probably draws too many electrons.", "r²SCAN": 531.33, "RPBE": 531.22, "PBEsol": 531.35}, {"member": "CF3COOH", "note": "1s of O in CF3COOH, bonded to C, and to Ti of the surface; its sort is unchecked against measurements", "r²SCAN": 531.7, "RPBE": 531.55, "PBEsol": 531.67}], "agreement": {"margin": 0.1, "all methods": {"on_each_member's_sign": {"agree": 5, "disagree": 0}, "on_each_pair's_order": {"agree": 8, "disagree": 0, "too_close_to_tell": 2}}, "RPBE against r²SCAN": {"on_each_member's_sign": {"agree": 5, "disagree": 0}, "on_each_pair's_order": {"agree": 8, "disagree": 0, "too_close_to_tell": 2}, "mean_difference": -0.156, "mean_absolute_difference_as_percent_of_the_mean_size": 0.0, "mean_absolute_difference_in_changes_between_members_as_percent_of_their_mean_size": 7.6}, "PBEsol against r²SCAN": {"on_each_member's_sign": {"agree": 5, "disagree": 0}, "on_each_pair's_order": {"agree": 8, "disagree": 0, "too_close_to_tell": 2}, "mean_difference": -0.032, "mean_absolute_difference_as_percent_of_the_mean_size": 0.0, "mean_absolute_difference_in_changes_between_members_as_percent_of_their_mean_size": 6.4}}}, {"quantity": "shift of the named atom's line from the free molecule's, in eV", "methods_and_checks": ["Plane-wave PAW DFT in VASP 6.6.1, as the difference of total energies with and without a core hole, corrected on a surface for the hole's periodic images. Each functional takes the same structure, which r²SCAN+rVV10 in our DFT code relaxed, mostly from a learned potential's proposal. Each element's binding energies are tied to one measured line, so the functionals' agreement on their size shows little, and it's their changes between members that test them. The runs have a frozen core, and on our test molecules r²SCAN's 2p shifts of Al, Si, P and S were on average 6 to 7% larger than all-electron PySCF's, by up to 0.6 eV, and some metals' were off by as large a share or more. A small shift whose initial- and final-state parts nearly cancel can be off by a larger one. A member with unlike atoms of an element gives the sort that its note names. Unless the quantity names an element, that atom can be of another element from one member to the next, as the one that binds comes first. Outside metals each face has its own zero, its vacuum level, so a change of binding energy between faces includes that of their potentials, and spectra wouldn't show it as it stands. Members can differ in their site and coverage, and their own records have the known errors."], "members": [{"member": "HCOOH", "note": "1s of O in HCOOH, bonded to C, and to Ti of the surface; counted from free HCOOH's O bonded to C; its sort is unchecked against measurements", "RPBE": -4.91, "PBEsol": -4.69}, {"member": "AcOH", "note": "1s of O in AcOH, bonded to C, and to Ti of the surface; counted from free AcOH's O bonded to C; its sort is unchecked against measurements", "r²SCAN": -2.75, "RPBE": -2.95, "PBEsol": -2.7}, {"member": "EtCOOH", "note": "1s of O in EtCOOH, bonded to C, and to Ti of the surface; counted from free EtCOOH's O bonded to C; its sort is unchecked against measurements", "r²SCAN": -2.6, "RPBE": -2.78, "PBEsol": -2.54}, {"member": "tBuCOOH", "note": "1s of O in tBuCOOH, bonded to C, and to Ti of the surface; counted from free tBuCOOH's O bonded to C; its own record has a doubt; its sort is unchecked against measurements. With a hole in every cell the work function is under 2 eV, so the species probably draws too many electrons.", "RPBE": -3.88, "PBEsol": -3.66}, {"member": "CF3COOH", "note": "1s of F in CF3COOH, bonded to C, and to Ti of the surface; counted from free CF3COOH's F bonded to C; its sort is unchecked against measurements", "r²SCAN": -2.66, "RPBE": -2.83, "PBEsol": -2.71}]}, {"quantity": "C 1s binding energy from the Fermi level, in eV", "methods_and_checks": ["Plane-wave PAW DFT in VASP 6.6.1, as the difference of total energies with and without a core hole, corrected on a surface for the hole's periodic images. Each functional takes the same structure, which r²SCAN+rVV10 in our DFT code relaxed, mostly from a learned potential's proposal. Each element's binding energies are tied to one measured line, so the functionals' agreement on their size shows little, and it's their changes between members that test them. The runs have a frozen core, and on our test molecules r²SCAN's 2p shifts of Al, Si, P and S were on average 6 to 7% larger than all-electron PySCF's, by up to 0.6 eV, and some metals' were off by as large a share or more. A small shift whose initial- and final-state parts nearly cancel can be off by a larger one. A member with unlike atoms of an element gives the sort that its note names. Unless the quantity names an element, that atom can be of another element from one member to the next, as the one that binds comes first. Outside metals each face has its own zero, its vacuum level, so a change of binding energy between faces includes that of their potentials, and spectra wouldn't show it as it stands. Members can differ in their site and coverage, and their own records have the known errors."], "members": [{"member": "HCOOH", "note": "1s of C in HCOOH, bonded to H and 2 O, and to N of the surface; its sort is unchecked against measurements", "r²SCAN": 288.69, "RPBE": 288.46, "PBEsol": 288.49}, {"member": "AcOH", "note": "1s of C in AcOH, bonded to 2 O and C; its sort is unchecked against measurements", "r²SCAN": 287.74, "RPBE": 287.51, "PBEsol": 287.68}, {"member": "EtCOOH", "note": "1s of C in EtCOOH, bonded to 2 O and C; its sort is unchecked against measurements", "r²SCAN": 287.68, "RPBE": 287.46, "PBEsol": 287.63}, {"member": "tBuCOOH", "note": "1s of C in tBuCOOH, bonded to 2 O and C, and to N of the surface; its own record has a doubt; its sort is unchecked against measurements. With a hole in every cell the work function is under 2 eV, so the species probably draws too many electrons.", "r²SCAN": 288.58, "RPBE": 288.37, "PBEsol": 288.44}, {"member": "CF3COOH", "note": "1s of C in CF3COOH, bonded to 2 O and C, and to N of the surface; its sort is unchecked against measurements", "r²SCAN": 289.42, "RPBE": 289.14, "PBEsol": 289.2}], "agreement": {"margin": 0.1, "all methods": {"on_each_member's_sign": {"agree": 5, "disagree": 0}, "on_each_pair's_order": {"agree": 8, "disagree": 0, "too_close_to_tell": 2}}, "RPBE against r²SCAN": {"on_each_member's_sign": {"agree": 5, "disagree": 0}, "on_each_pair's_order": {"agree": 8, "disagree": 0, "too_close_to_tell": 2}, "mean_difference": -0.234, "mean_absolute_difference_as_percent_of_the_mean_size": 0.1, "mean_absolute_difference_in_changes_between_members_as_percent_of_their_mean_size": 3.4}, "PBEsol against r²SCAN": {"on_each_member's_sign": {"agree": 5, "disagree": 0}, "on_each_pair's_order": {"agree": 8, "disagree": 0, "too_close_to_tell": 2}, "mean_difference": -0.134, "mean_absolute_difference_as_percent_of_the_mean_size": 0.0, "mean_absolute_difference_in_changes_between_members_as_percent_of_their_mean_size": 10.8}}}, {"quantity": "shift from the substrate's own line, of a surface atom that the species has changed, in eV", "methods_and_checks": ["Plane-wave PAW DFT in VASP 6.6.1, as the difference of total energies with and without a core hole, corrected on a surface for the hole's periodic images. Each functional takes the same structure, which r²SCAN+rVV10 in our DFT code relaxed, mostly from a learned potential's proposal. Each element's binding energies are tied to one measured line, so the functionals' agreement on their size shows little, and it's their changes between members that test them. The runs have a frozen core, and on our test molecules r²SCAN's 2p shifts of Al, Si, P and S were on average 6 to 7% larger than all-electron PySCF's, by up to 0.6 eV, and some metals' were off by as large a share or more. A small shift whose initial- and final-state parts nearly cancel can be off by a larger one. A member with unlike atoms of an element gives the sort that its note names. Unless the quantity names an element, that atom can be of another element from one member to the next, as the one that binds comes first. Outside metals each face has its own zero, its vacuum level, so a change of binding energy between faces includes that of their potentials, and spectra wouldn't show it as it stands. Members can differ in their site and coverage, and their own records have the known errors."], "members": [{"member": "HCOOH", "note": "2p3/2 of surface Ti bonded to 5 N, and to O of the species; its sort is unchecked against measurements", "r²SCAN": 0.13, "RPBE": 0.09, "PBEsol": 0.09}, {"member": "AcOH", "note": "2p3/2 of surface Ti bonded to 5 N, and to O of the species; its sort is unchecked against measurements", "r²SCAN": 0.19, "RPBE": 0.15, "PBEsol": 0.16}, {"member": "EtCOOH", "note": "2p3/2 of surface Ti bonded to 5 N, and to O of the species; its sort is unchecked against measurements", "r²SCAN": 0.19, "RPBE": 0.15, "PBEsol": 0.16}, {"member": "tBuCOOH", "note": "2p3/2 of surface Ti bonded to 5 N, and to O of the species; its sort is unchecked against measurements", "r²SCAN": 0.1, "RPBE": 0.07, "PBEsol": 0.06}, {"member": "CF3COOH", "note": "2p3/2 of surface Ti bonded to 5 N, and to O of the species; its sort is unchecked against measurements", "r²SCAN": 0.07, "RPBE": 0.04, "PBEsol": 0.04}], "agreement": {"margin": 0.1, "all methods": {"on_each_member's_sign": {"agree": 2, "disagree": 0, "too_close_to_tell": 3}, "on_each_pair's_order": {"agree": 2, "disagree": 0, "too_close_to_tell": 8}}, "RPBE against r²SCAN": {"on_each_member's_sign": {"agree": 2, "disagree": 0, "too_close_to_tell": 3}, "on_each_pair's_order": {"agree": 2, "disagree": 0, "too_close_to_tell": 8}, "mean_difference": -0.036, "mean_absolute_difference_as_percent_of_the_mean_size": 26.5, "mean_absolute_difference_in_changes_between_members_as_percent_of_their_mean_size": null}, "PBEsol against r²SCAN": {"on_each_member's_sign": {"agree": 2, "disagree": 0, "too_close_to_tell": 3}, "on_each_pair's_order": {"agree": 2, "disagree": 0, "too_close_to_tell": 8}, "mean_difference": -0.034, "mean_absolute_difference_as_percent_of_the_mean_size": 25.0, "mean_absolute_difference_in_changes_between_members_as_percent_of_their_mean_size": null}}}]}